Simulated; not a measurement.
{"formula": "SrCu2F6", "space_group": "C2/m", "property": "dielectric response", "method": {"name": "r²SCAN finite displacements for the vibrations and the Born charges, by forces and Berry phases, and HSE06 perturbation theory for the electronic permittivity, at 0 K, in its magnetic order", "program": "dft", "known_error": "In our tests of this method on magnetic insulators in which HSE06 gave a value, most of them with a U, the electronic permittivity was typically 5% from the measured one (12 crystals, whose mean errors reached 10%), and the static one typically 7% (15, many measured at room temperature, whose mean errors reached 21%)."}, "notes": ["Perturbation theory here doesn't take r²SCAN with spin, so the electronic permittivity is HSE06's, on the same structure.", "The indices and the reflectance, at normal incidence, hold well below the gap and above the vibrations, and the polarisability is by Clausius and Mossotti's relation. A single permittivity is a mean over directions, and the single index and the reflectance follow from the mean electronic permittivity. The principal indices are listed lowest first, and the birefringence is their spread.", "Tensors have x along a and y in the plane of a and b, and a Born tensor is that of the atom at its site's listed position, with a row for each direction of the field. An element's sites are numbered in the structure's order.", "The listed frequencies are harmonic, at Γ and transverse, with each degenerate set given once. Stability away from Γ wasn't calculated.", "The remaining notes are on the crystal's structure and ground state.", "r²SCAN can choose the wrong magnetic order, or give one to a crystal that really has none."], "caution": "The crystal's structure or ground state is in some doubt; see the notes after the results.", "values": {"static_permittivity": 6.81, "electronic_permittivity": 2.17, "ionic_permittivity": 4.64, "refractive_index": 1.47, "principal_refractive_indices": [1.436, 1.475, 1.504], "birefringence": 0.067, "reflectance_below_the_gap": 0.036, "electronic_polarisability_Å3_per_formula_unit": 8.6, "static_permittivity_tensor": [[7.3, 0, 0.72], [0, 6.16, 0], [0.72, 0, 6.96]], "electronic_permittivity_tensor": [[2.12, 0, 0.06], [0, 2.26, 0], [0.06, 0, 2.11]], "born_charges_e": [{"site": "Sr", "mean": 2.55, "tensor": [[2.3, 0, 0.08], [0, 2.53, 0], [-0.07, 0, 2.82]]}, {"site": "Cu", "mean": 1.97, "tensor": [[1.94, 0, 0.15], [0, 2.32, 0], [0.21, 0, 1.65]]}, {"site": "F1", "mean": -1.04, "tensor": [[-0.89, 0, -0.34], [0, -1.3, 0], [-0.36, 0, -0.93]]}, {"site": "F2", "mean": -1.1, "tensor": [[-1.1, 0.12, 0.07], [0.08, -1.14, 0.42], [0.1, 0.42, -1.07]]}], "infrared_active_frequencies_cm-1": [83, 115, 133, 167, 192, 197, 231, 255, 338, 417, 450, 467], "permittivity_that_each_adds": [1.38, 0.77, 0.05, 0.0, 1.3, 0.02, 0.23, 0.12, 0.06, 0.25, 0.3, 0.14], "other_optical_frequencies_cm-1": [88, 141, 146, 182, 194, 224, 251, 279, 296, 461, 462, 495], "highest_polar_longitudinal_frequency_cm-1": 553}, "structure": {"cell": {"a": 5.653, "b": 8.763, "c": 5.216, "beta": 94.78}, "sites": [["Sr", "2a", 0, 0, 0], ["Cu", "4h", 0, 0.3312, 0.5], ["F", "4i", 0.3678, 0, 0.2924], ["F", "8j", 0.1607, 0.1857, 0.7176]], "relaxed_in": "r²SCAN", "starting_structure": "a calculated one from the Alexandria database"}, "ground_state": {"method": "r²SCAN", "program": "dft", "energy_above_hull_meV_per_atom": 41, "magnetic_order": "antiferromagnetic"}, "notes_on_the_results": {"notes": ["Of the 4.64 that the ions add to the mean permittivity, 1.38 comes from the vibration at 83 cm⁻¹ (kinetic energy 65% F and 33% Sr), 1.30 from that at 192 cm⁻¹ (64% F and 28% Cu) and 0.77 from that at 115 cm⁻¹ (54% Sr and 41% F). The polar vibrations' mean frequency, weighted by what each adds and taken over inverse squares, is 123 cm⁻¹.", "The lowest optical vibration's kinetic energy is 65% F and 33% Sr, and the highest one's 84% F and 16% Cu.", "The structure's symmetry forbids piezoelectricity.", "For comparison, the crystal was relaxed again and calculated wholly in PBEsol, with a U of 7 eV on Cu. Its volume there is 1.1% smaller. Its gap on the k-mesh is then 3.42 eV. That gives a mean electronic permittivity of 2.40 and a static one of 7.21, with the lowest vibration at 89 cm⁻¹. That relaxation, and any run in PBEsol with phonons or Berry phases, count in this record's times, but not in its values.", "The remaining notes are on the crystal's structure and ground state.", "The crystal's relaxation began in space group P-31m with 9 atoms in the primitive cell, and didn't keep that symmetry.", "Without a U, the gap in r²SCAN of a compound with moments on an open d shell can be several times too narrow."]}, "run_times": {"this_property": ["r²SCAN finite-difference Γ-point phonons with their ground state (18 atoms, 60 k-points, spin-polarised): 3.9 min on 16 vCPUs (Intel Xeon).", "r²SCAN single point with Berry-phase polarisation, 16 runs (18 atoms, 120 k-points, spin-polarised): 22 to 68 s each on 16 vCPUs (Intel Xeon), summing to 13 min.", "HSE06 single point (18 atoms, 16 k-points, spin-polarised): 28 s on 16 vCPUs (Intel Xeon).", "HSE06 DFPT permittivity and Born charges with their ground state (18 atoms, 16 k-points, further k-points of its own for the field's response, spin-polarised): 3.5 min on 32 vCPUs (Intel Xeon).", "PBEsol+U single point, 4 runs (18 atoms, spin-polarised): from 11 s (24 k-points, light settings) to 15 s (36 k-points) on 4 vCPUs (Intel Xeon), summing to 50 s.", "PBEsol+U single point (18 atoms, 150 k-points, spin-polarised): 19 s on 16 vCPUs (Intel Xeon).", "PBEsol+U search for the lowest filling of the orbitals, 2 runs (18 atoms, 12 k-points, spin-polarised, light settings): 8 to 49 s each on 4 vCPUs (Intel Xeon).", "PBEsol+U relaxation (18 atoms, 36 k-points, spin-polarised, 7 steps): 18 s on 16 vCPUs (Intel Xeon).", "PBEsol+U single point with band energies, 2 runs (18 atoms, 150 k-points, spin-polarised): 15 s (bands at 5 k-points) and 49 s (bands at 95 k-points) on 16 vCPUs (Intel Xeon).", "PBEsol+U DFPT Γ-point phonons, permittivity and Born charges with their ground state (18 atoms, 36 k-points, further k-points of its own for the field's response, spin-polarised): 91 s on 16 vCPUs (Intel Xeon).", "Together these used 7.3 vCPU-hours."]}}